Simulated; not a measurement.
{"formula": "Sn2O(C4O4)·H2O", "space_group": "C2/m", "property": "dielectric response", "method": {"name": "r²SCAN perturbation theory for the field, and r²SCAN+rVV10 finite displacements for the vibrations, at 0 K", "program": "dft"}, "notes": ["Harmonic stretches of bonds to H lie several per cent above the real ones.", "Any group that turns in the real crystal, and would add to the static permittivity, is held here in one orientation.", "The indices and the reflectance, at normal incidence, hold well below the gap and above the vibrations, and the polarisability is by Clausius and Mossotti's relation. A single permittivity is a mean over directions, and the single index and the reflectance follow from the mean electronic permittivity. The principal indices are listed lowest first, and the birefringence is their spread.", "Tensors have x along a and y in the plane of a and b, and a Born tensor is that of the atom at its site's listed position, with a row for each direction of the field. An element's sites are numbered in the structure's order.", "The listed frequencies are harmonic, at Γ and transverse, with each degenerate set given once. Stability away from Γ wasn't calculated.", "The values leave out spin–orbit coupling.", "The remaining notes are on the crystal's structure and ground state.", "The gap in r²SCAN+rVV10 is typically 20 to 30% too narrow, by our tests."], "values": {"static_permittivity": 14.8, "electronic_permittivity": 4.18, "ionic_permittivity": 10.7, "refractive_index": 2.05, "principal_refractive_indices": [1.837, 2.111, 2.173], "birefringence": 0.336, "reflectance_below_the_gap": 0.118, "electronic_polarisability_Å3_per_formula_unit": 21.1, "static_permittivity_tensor": [[6.66, 0, -1.74], [0, 17.3, 0], [-1.74, 0, 20.5]], "electronic_permittivity_tensor": [[3.38, 0, 0.04], [0, 4.72, 0], [0.04, 0, 4.46]], "born_charges_e": [{"site": "Sn1", "mean": 3.09, "tensor": [[2.45, 0, 0.03], [0, 2.98, 0], [0.13, 0, 3.83]]}, {"site": "Sn2", "mean": 3.28, "tensor": [[3.03, 0, 0.08], [0, 3.72, 0], [-0.13, 0, 3.1]]}, {"site": "H", "mean": 0.75, "tensor": [[0.37, -0.05, 0.07], [0.09, 1.47, 0.64], [0.11, 0.41, 0.41]]}, {"site": "C1", "mean": 0.95, "tensor": [[0.32, 0.06, 0.04], [0.18, 1.3, -2.24], [-0.01, -2.64, 1.22]]}, {"site": "C2", "mean": 1.06, "tensor": [[0.08, 0.18, 0.05], [0.17, 1.4, 2.91], [-0.09, 2.67, 1.69]]}, {"site": "O1", "mean": -2.35, "tensor": [[-3.27, 0, -0.87], [0, -2.57, 0], [-0.9, 0, -1.19]]}, {"site": "O2", "mean": -1.49, "tensor": [[-0.95, 0, 0.28], [0, -1.8, 0], [0.44, 0, -1.72]]}, {"site": "O3", "mean": -1.91, "tensor": [[-0.56, -0.04, 0.2], [-0.12, -2.29, 1.26], [0.25, 1.46, -2.87]]}, {"site": "O4", "mean": -2.12, "tensor": [[-0.85, -0.04, -0.12], [0.25, -3.05, -1.68], [-0.03, -1.48, -2.46]]}], "infrared_active_frequencies_cm-1": [71, 83, 94, 103, 109, 121, 126, 145, 155, 163, 199, 232, 239, 257, 302, 351, 365, 431, 492, 524, 639, 642, 650, 740, 753, 754, 789, 853, 925, 1104, 1110, 1125, 1501, 1518, 1600, 1667, 1806, 3142, 3147], "permittivity_that_each_adds": [2.29, 1.08, 0.85, 2.0, 1.77, 0.11, 0.22, 0.03, 0.0, 0.17, 0.0, 0.42, 0.16, 0.19, 0.11, 0.0, 0.17, 0.0, 0.18, 0.33, 0.0, 0.0, 0.0, 0.0, 0.05, 0.02, 0.0, 0.0, 0.01, 0.01, 0.01, 0.0, 0.21, 0.2, 0.0, 0.0, 0.0, 0.04, 0.01], "other_optical_frequencies_cm-1": [45, 62, 70, 89, 102, 104, 118, 124, 131, 148, 157, 169, 180, 218, 224, 256, 270, 291, 354, 359, 430, 434, 623, 630, 639, 649, 747, 757, 796, 803, 851, 917, 1103, 1109, 1127, 1493, 1515, 1593, 1672, 1821, 3140, 3145], "highest_polar_longitudinal_frequency_cm-1": 3188}, "structure": {"cell": {"a": 12.431, "b": 7.805, "c": 8.211, "beta": 120.61}, "sites": [["Sn", "4g", 0, 0.2129, 0], ["Sn", "4i", 0.3091, 0, 0.1587], ["H", "8j", 0.1193, 0.3966, 0.46], ["C", "8j", 0.1163, 0.0936, 0.4726], ["C", "8j", 0.1834, 0.0935, 0.6798], ["O", "4i", 0.1179, 0, 0.0463], ["O", "4i", 0.3448, 0, 0.4594], ["O", "8j", 0.0755, 0.2088, 0.3491], ["O", "8j", 0.2264, 0.2039, 0.8085]], "relaxed_in": "r²SCAN+rVV10", "starting_structure": "a measured one from the Crystallography Open Database"}, "ground_state": {"method": "r²SCAN+rVV10", "program": "dft", "energy_above_hull_meV_per_atom": 324, "magnetic_order": "none"}, "notes_on_the_results": {"notes": ["Light that passes straight through the layers has indices of 2.092 and 2.173, which differ by 0.081.", "For a field straight across the layers the static permittivity is 8.65. Of the 10.7 that the ions add to the mean permittivity, 2.29 comes from the vibration at 71 cm⁻¹ (kinetic energy 53% Sn, 31% O and 15% C), 2.00 from that at 103 cm⁻¹ (50% O, 25% Sn and 24% C) and 1.77 from that at 109 cm⁻¹ (43% Sn, 37% O and 20% C). The polar vibrations' mean frequency, weighted by what each adds and taken over inverse squares, is 99 cm⁻¹.", "The lowest optical vibration's kinetic energy is 74% Sn and 17% O, and the highest one's 96% H.", "The structure's symmetry forbids piezoelectricity."], "on_the_method": {"known_error": "In our tests against measurements, in r²SCAN, electronic permittivities of main-group and closed-shell compounds were typically 4% too high (65 crystals), and static ones under 20 were 4% off (85, mostly measured at room temperature), but no tested crystal was molecular or hydrogen-bonded."}}, "run_times": {"this_property": ["r²SCAN+rVV10 finite-difference Γ-point phonons with their ground state (28 atoms, 48 k-points): 2.4 min on 16 vCPUs (AMD EPYC).", "r²SCAN DFPT permittivity and Born charges with their ground state (28 atoms, 48 k-points, further k-points of its own for the field's response): 30 s on 16 vCPUs (Intel Xeon).", "Together these used 47 vCPU-minutes."]}}